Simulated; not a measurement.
{"material": "amorphous Y₂O₃ on monolayer WSe₂", "family": "amorphous insulators on monolayer channels", "design": {"channel": "WSe2", "host": "Y", "guest": null, "share": 0.2, "nitrogen": 0}, "what": "one periodic stack of partly crystallised Y₂O₃ and monolayer WSe₂, with two interfaces", "formula": "W12Y46H8O73Se24", "method": "A stack is periodic, with one perfect trigonal prismatic sheet of 12 formula units between the two faces of a film of the insulator. The film was melted and quenched alone by the learned potential PET-MAD, with every mass set to 25 u, and four hydrogens on each face, which extra anions balance (two H₂O in an oxide). Restraints kept it within 21 Å, the anions apart, and each hydrogen on an anion near its face. That potential, with D3's dispersion, laid the sheet on the film and set the stack's height. Then r²SCAN+rVV10 relaxed its atoms for up to about eight steps at Γ, and r²SCAN at one other k-point lined up the sheet and the film's middle by the potentials at their atoms. The insulator's edges are medians over 6 cells of the glass alone, which PET-MAD quenched and r²SCAN relaxed. They are from PBE0 with 1/ε∞ of exact exchange, in one snapshot of PET-MAD's zero-point and 300 K vibrations. The sheet is cut from the 2H crystal, as r²SCAN+rVV10 relaxes that. Its edges are the free sheet's in HSE06, each moved as spin–orbit coupling moves r²SCAN's. The code is our DFT code, but for the crystal, the spin–orbit shifts and the glass's ε∞, which are VASP's.", "check_against_measurements": {"summary": "This method failed its check, against 20 barriers for holes by photoemission on MoS₂ and WS₂ of one or more layers. A change of insulator was 1.31 eV off (root mean square), where 0.5 was allowed and predicting no change gives 1.28. The values were 1.0 eV off, and the worst, one each of TiO₂ and ZnO, 2.5 eV. Three changes of channel on silica were 0.95 eV off, against 0.57. Six conduction edges by internal photoemission were from 0.4 eV too low to 1.4 eV too high. These figures are from before hydrogen was tethered to the anions in the melt. The channel's gap, which the barrier for electrons subtracts, is unchecked, as are the density, the permittivity and the bonds.", "properties": {}}, "caveats": ["The barriers rest on the dipoles of the film's faces, which the potential and the assumed amount of hydrogen set, and the standard errors leave that out. The potential feels no long-range field, and nothing keeps a film unpolarised. So a stack's barriers are for the film's middle, between faces whose own can differ by 2 eV. An insulator that is grown on a sheet may meet it quite differently, and its screening of the sheet's gap isn't included.", "A stack has a gap if r²SCAN gives it over 0.3 eV at its one k-point. The others are averaged in, and the mean is unsound if they are the majority.", "By our own rule, a cell is partly crystallised if its cations' strongest Bragg peak is over half a perfect crystal's. Glassy ones have 0.15 to 0.4 of it, and some lie between.", "The hybrid's gaps of these glasses can miss those of real films by about 2 eV either way. Silica's is 9.9 eV against a measured 8.9 (Afanas'ev and Stesmans, 2000).", "The quick quench leaves defects in some films, such as molecules of water, or silicon with under four anions."], "this_stack": {"electron_barrier_ev": 2.074, "hole_barrier_ev": 1.628, "r2scan_gap_at_one_k_point_ev": 2.082}, "mean_of_all_stacks": {"electron_barrier_ev": 2.55, "hole_barrier_ev": 1.151, "percent_with_a_gap": 100.0}, "partly_crystallised": true, "strongest_bragg_peak_of_the_cations": 0.556, "closest_pair_across_without_hydrogen": {"atoms": "Se–O", "angstrom": 3.04}, "hydrogens_on_no_anion": 0, "quench_ps": 14.1, "structure_from_learned_potential": {"lattice_angstrom": [[11.424, 0.0, 0.0], [-5.712, 9.894, 0.0], [0.0, 0.0, 24.833]], "sites_fractional": [["W", 0.1479, 0.6663, 0.0671], ["Se", 0.8134, 0.3341, 0.0002], ["Se", 0.8161, 0.3362, 0.1343], ["W", 0.3118, 0.9989, 0.0677], ["Se", 0.9782, 0.6679, 0.0027], ["Se", 0.9808, 0.6679, 0.1331], ["W", 0.1466, 0.1677, 0.0678], ["Se", 0.8132, 0.8347, 0.0007], ["Se", 0.813, 0.8337, 0.1355], ["W", 0.3125, 0.5001, 0.0669], ["Se", 0.9793, 0.1668, 0.0008], ["Se", 0.981, 0.1689, 0.135], ["W", 0.4777, 0.8314, 0.0679], ["Se", 0.1469, 0.5005, 0.9992], ["Se", 0.147, 0.5004, 0.1344], ["W", 0.4797, 0.3358, 0.0675], ["Se", 0.1468, 0.0006, 0.0008], ["Se", 0.147, 0.0016, 0.1351], ["W", 0.6475, 0.6672, 0.0677], ["Se", 0.3127, 0.3332, 0.0003], ["Se", 0.3129, 0.3348, 0.1346], ["W", 0.8153, 0.0006, 0.0685], ["Se", 0.4814, 0.6673, 0.0004], ["Se", 0.4786, 0.6649, 0.1338], ["W", 0.6481, 0.17, 0.0683], ["Se", 0.3134, 0.833, 0.0004], ["Se", 0.3114, 0.8318, 0.1344], ["W", 0.811, 0.4989, 0.0676], ["Se", 0.4809, 0.1681, 0.0018], ["Se", 0.4769, 0.1675, 0.1336], ["W", 0.9796, 0.8366, 0.0682], ["Se", 0.6462, 0.5007, 0.0001], ["Se", 0.6465, 0.5004, 0.135], ["W", 0.9811, 0.335, 0.0671], ["Se", 0.6464, 0.0006, 0.0032], ["Se", 0.6463, 0.0002, 0.1343], ["O", 0.2347, 0.4681, 0.5189], ["O", 0.384, 0.702, 0.8822], ["O", 0.9888, 0.692, 0.6358], ["Y", 0.6227, 0.4002, 0.5161], ["Y", 0.5938, 0.7916, 0.8455], ["Y", 0.8327, 0.2595, 0.7185], ["Y", 0.5028, 0.8391, 0.415], ["O", 0.4227, 0.3807, 0.5358], ["Y", 0.8501, 0.2562, 0.4943], ["Y", 0.3162, 0.1863, 0.5734], ["O", 0.0158, 0.7205, 0.4195], ["O", 0.5125, 0.1773, 0.5464], ["Y", 0.2571, 0.4536, 0.6036], ["Y", 0.2036, 0.4971, 0.3739], ["O", 0.4877, 0.6062, 0.7956], ["Y", 0.9172, 0.469, 0.6011], ["O", 0.4044, 0.1532, 0.6487], ["O", 0.061, 0.3627, 0.858], ["O", 0.3654, 0.3663, 0.8625], ["O", 0.2831, 0.3635, 0.4148], ["Y", 0.7798, 0.9281, 0.4901], ["O", 0.7948, 0.2443, 0.5762], ["Y", 0.9671, 0.4837, 0.8244], ["Y", 0.5728, 0.1591, 0.3995], ["O", 0.7552, 0.7131, 0.6788], ["O", 0.6413, 0.7646, 0.4087], ["O", 0.923, 0.0272, 0.414], ["Y", 0.4616, 0.9748, 0.5206], ["O", 0.2659, 0.1835, 0.7575], ["O", 0.3967, 0.9697, 0.4366], ["Y", 0.9185, 0.7966, 0.8409], ["O", 0.8567, 0.7902, 0.5023], ["O", 0.7404, 0.0706, 0.6659], ["Y", 0.3784, 0.3463, 0.337], ["O", 0.182, 0.0663, 0.5093], ["O", 0.7085, 0.3188, 0.4565], ["Y", 0.6203, 0.6784, 0.3183], ["O", 0.9657, 0.4822, 0.5078], ["O", 0.9536, 0.4843, 0.736], ["Y", 0.8463, 0.7432, 0.5923], ["Y", 0.4211, 0.5185, 0.4725], ["Y", 0.567, 0.8125, 0.6026], ["O", 0.7084, 0.0266, 0.876], ["O", 0.4762, 0.2159, 0.3363], ["Y", 0.1591, 0.5583, 0.71], ["Y", 0.6526, 0.0153, 0.2667], ["Y", 0.5902, 0.1201, 0.8259], ["O", 0.5887, 0.4621, 0.7361], ["O", 0.5971, 0.9954, 0.3504], ["O", 0.8151, 0.899, 0.8], ["O", 0.8359, 0.5997, 0.8005], ["O", 0.7935, 0.5369, 0.3624], ["Y", 0.6928, 0.3877, 0.2973], ["O", 0.2421, 0.8355, 0.5307], ["Y", 0.1369, 0.2161, 0.7035], ["Y", 0.8095, 0.5639, 0.7122], ["O", 0.3115, 0.6489, 0.4345], ["Y", 0.805, 0.9245, 0.7121], ["O", 0.5346, 0.8256, 0.5115], ["O", 0.7638, 0.2804, 0.353], ["O", 0.575, 0.805, 0.6971], ["O", 0.61, 0.5217, 0.4526], ["O", 0.6385, 0.2016, 0.2437], ["Y", 0.2699, 0.8025, 0.8423], ["Y", 0.8008, 0.6953, 0.4224], ["O", 0.9436, 0.1351, 0.5178], ["O", 0.8051, 0.2629, 0.8107], ["Y", 0.8305, 0.1312, 0.374], ["O", 0.5078, 0.253, 0.8178], ["Y", 0.479, 0.918, 0.7135], ["O", 0.7751, 0.9033, 0.5817], ["O", 0.48, 0.9046, 0.8006], ["O", 0.2285, 0.1859, 0.2881], ["Y", 0.1794, 0.6182, 0.5072], ["Y", 0.2081, 0.8053, 0.6211], ["O", 0.1698, 0.6025, 0.6028], ["Y", 0.5111, 0.5908, 0.7044], ["Y", 0.1137, 0.178, 0.4559], ["O", 0.2684, 0.7779, 0.6996], ["O", 0.997, 0.321, 0.4174], ["O", 0.1361, 0.902, 0.2972], ["Y", 0.924, 0.1532, 0.8364], ["Y", 0.9229, 0.1327, 0.6067], ["O", 0.3964, 0.5607, 0.3346], ["O", 0.8703, 0.5527, 0.2533], ["O", 0.4227, 0.9383, 0.2521], ["O", 0.2799, 0.4559, 0.701], ["O", 0.9544, 0.1665, 0.7512], ["O", 0.4689, 0.6013, 0.6161], ["O", 0.1681, 0.0631, 0.3967], ["Y", 0.991, 0.6962, 0.3204], ["Y", 0.469, 0.2457, 0.7278], ["Y", 0.607, 0.1689, 0.6259], ["Y", 0.3264, 0.0657, 0.2776], ["O", 0.0496, 0.6646, 0.8813], ["Y", 0.0219, 0.0077, 0.3293], ["Y", 0.2836, 0.5018, 0.847], ["O", 0.0521, 0.0688, 0.8757], ["O", 0.8557, 0.7904, 0.335], ["O", 0.012, 0.3457, 0.6537], ["Y", 0.5782, 0.4871, 0.8297], ["O", 0.5842, 0.1359, 0.7324], ["O", 0.6976, 0.684, 0.875], ["O", 0.5664, 0.4791, 0.2926], ["O", 0.7658, 0.5309, 0.5741], ["O", 0.9835, 0.0227, 0.6646], ["O", 0.6863, 0.0602, 0.4536], ["O", 0.4633, 0.9341, 0.6133], ["O", 0.6019, 0.8007, 0.2526], ["O", 0.0675, 0.5604, 0.3463], ["Y", 0.1765, 0.919, 0.4508], ["O", 0.3954, 0.0231, 0.8821], ["O", 0.7448, 0.3662, 0.666], ["Y", 0.9044, 0.4669, 0.408], ["O", 0.1494, 0.9071, 0.8245], ["O", 0.1791, 0.2409, 0.6143], ["Y", 0.2769, 0.1376, 0.8413], ["O", 0.1852, 0.602, 0.7972], ["O", 0.8583, 0.0661, 0.2974], ["H", 0.6237, 0.2078, 0.2059], ["H", 0.8998, 0.5561, 0.2168], ["H", 0.5307, 0.7455, 0.2277], ["H", 0.3635, 0.8426, 0.2562], ["H", 0.0591, 0.0876, 0.9138], ["H", 0.4074, 0.0336, 0.9205], ["H", 0.702, 0.0321, 0.9147], ["H", 0.0429, 0.6489, 0.9196]]}, "structure_after_r2scan": {"lattice_angstrom": [[11.424, 0.0, 0.0], [-5.712, 9.894, 0.0], [0.0, 0.0, 24.833]], "sites_fractional": [["W", 0.1106, 0.6786, 0.0679], ["Se", 0.7777, 0.3455, 0.0002], ["Se", 0.7807, 0.3483, 0.1348], ["W", 0.278, 0.0114, 0.0691], ["Se", 0.9433, 0.6801, 0.0011], ["Se", 0.9443, 0.6796, 0.1352], ["W", 0.1123, 0.1791, 0.0685], ["Se", 0.7778, 0.8458, 0.001], ["Se", 0.7792, 0.8459, 0.1363], ["W", 0.2783, 0.5116, 0.0682], ["Se", 0.945, 0.178, 0.0008], ["Se", 0.9457, 0.18, 0.1356], ["W", 0.4433, 0.8433, 0.0689], ["Se", 0.1122, 0.5122, 0.0005], ["Se", 0.1107, 0.5118, 0.1351], ["W", 0.4448, 0.3471, 0.0688], ["Se", 0.1131, 0.012, 0.0015], ["Se", 0.1115, 0.0125, 0.1363], ["W", 0.6124, 0.679, 0.0688], ["Se", 0.2786, 0.3456, 0.0008], ["Se", 0.2779, 0.3458, 0.1361], ["W", 0.7793, 0.012, 0.0687], ["Se", 0.4461, 0.6788, 0.0013], ["Se", 0.4438, 0.6767, 0.1357], ["W", 0.6125, 0.1808, 0.0688], ["Se", 0.2782, 0.8449, 0.0013], ["Se", 0.2761, 0.8432, 0.1359], ["W", 0.7777, 0.5126, 0.0677], ["Se", 0.4447, 0.1801, 0.0021], ["Se", 0.4445, 0.1798, 0.1359], ["W", 0.945, 0.8469, 0.0685], ["Se", 0.6105, 0.5125, 0.0007], ["Se", 0.6128, 0.5125, 0.1362], ["W", 0.9449, 0.3456, 0.0675], ["Se", 0.6104, 0.0117, 0.0026], ["Se", 0.6115, 0.0118, 0.1353], ["O", 0.2349, 0.4496, 0.5169], ["O", 0.3932, 0.6949, 0.8808], ["O", 0.9997, 0.6843, 0.6366], ["Y", 0.6332, 0.3985, 0.5169], ["Y", 0.6045, 0.7858, 0.8444], ["Y", 0.8439, 0.2527, 0.7172], ["Y", 0.5131, 0.8367, 0.416], ["O", 0.432, 0.3788, 0.5373], ["Y", 0.8604, 0.2554, 0.4943], ["Y", 0.3263, 0.1814, 0.5716], ["O", 0.0209, 0.7063, 0.4196], ["O", 0.5219, 0.1727, 0.5446], ["Y", 0.2703, 0.4468, 0.6022], ["Y", 0.2165, 0.499, 0.3731], ["O", 0.4987, 0.6018, 0.7942], ["Y", 0.9284, 0.4647, 0.6009], ["O", 0.4183, 0.1551, 0.647], ["O", 0.0724, 0.3575, 0.8549], ["O", 0.3771, 0.362, 0.861], ["O", 0.2976, 0.3638, 0.4123], ["Y", 0.7958, 0.9267, 0.4882], ["O", 0.8062, 0.2408, 0.5763], ["Y", 0.9777, 0.4767, 0.8228], ["Y", 0.5851, 0.1604, 0.4027], ["O", 0.7687, 0.7107, 0.6771], ["O", 0.6635, 0.7757, 0.4116], ["O", 0.9519, 0.038, 0.4102], ["Y", 0.4637, 0.9668, 0.5209], ["O", 0.2789, 0.1766, 0.7558], ["O", 0.4039, 0.9638, 0.4368], ["Y", 0.9253, 0.783, 0.8408], ["O", 0.8896, 0.8005, 0.4993], ["O", 0.7496, 0.0624, 0.6638], ["Y", 0.3977, 0.3608, 0.334], ["O", 0.1973, 0.0772, 0.503], ["O", 0.7229, 0.3222, 0.4573], ["Y", 0.6351, 0.6898, 0.3163], ["O", 0.9775, 0.4788, 0.5093], ["O", 0.9642, 0.4772, 0.7345], ["Y", 0.863, 0.7433, 0.5913], ["Y", 0.4298, 0.5154, 0.4726], ["Y", 0.5834, 0.8145, 0.6028], ["O", 0.7182, 0.0194, 0.8761], ["O", 0.495, 0.2323, 0.3426], ["Y", 0.1697, 0.5499, 0.709], ["Y", 0.6479, 0.0157, 0.2688], ["Y", 0.6015, 0.1149, 0.8248], ["O", 0.6015, 0.4599, 0.7351], ["O", 0.6025, 0.9949, 0.3526], ["O", 0.8287, 0.8948, 0.8013], ["O", 0.8471, 0.592, 0.7996], ["O", 0.8021, 0.5331, 0.3621], ["Y", 0.699, 0.3842, 0.2981], ["O", 0.2445, 0.8288, 0.5315], ["Y", 0.1485, 0.209, 0.7023], ["Y", 0.8213, 0.5597, 0.7108], ["O", 0.3232, 0.6433, 0.4365], ["Y", 0.8187, 0.9201, 0.7125], ["O", 0.5443, 0.8254, 0.5119], ["O", 0.7742, 0.2768, 0.3534], ["O", 0.5895, 0.8017, 0.6978], ["O", 0.6204, 0.5238, 0.4553], ["O", 0.6594, 0.2082, 0.2412], ["Y", 0.2798, 0.7956, 0.8422], ["Y", 0.8098, 0.6892, 0.4222], ["O", 0.9559, 0.1351, 0.5163], ["O", 0.8163, 0.2549, 0.809], ["Y", 0.8396, 0.1292, 0.3737], ["O", 0.521, 0.2494, 0.8166], ["Y", 0.49, 0.9116, 0.7133], ["O", 0.7889, 0.8984, 0.5784], ["O", 0.4897, 0.8988, 0.8002], ["O", 0.2356, 0.1883, 0.2951], ["Y", 0.1892, 0.6101, 0.5081], ["Y", 0.2185, 0.7972, 0.6218], ["O", 0.1815, 0.5951, 0.602], ["Y", 0.5228, 0.5873, 0.7033], ["Y", 0.1247, 0.1924, 0.4566], ["O", 0.2808, 0.769, 0.6992], ["O", 0.011, 0.3214, 0.4175], ["O", 0.1103, 0.8884, 0.2832], ["Y", 0.9337, 0.1456, 0.8351], ["Y", 0.9348, 0.1287, 0.6055], ["O", 0.4148, 0.5741, 0.3366], ["O", 0.8825, 0.5399, 0.2523], ["O", 0.4208, 0.9583, 0.2593], ["O", 0.2918, 0.4482, 0.6997], ["O", 0.9637, 0.1567, 0.7494], ["O", 0.4796, 0.6029, 0.6151], ["O", 0.1856, 0.021, 0.3833], ["Y", 0.9952, 0.6906, 0.318], ["Y", 0.4831, 0.2431, 0.7266], ["Y", 0.617, 0.1638, 0.6248], ["Y", 0.3048, 0.0444, 0.3095], ["O", 0.057, 0.6542, 0.8823], ["Y", 0.0151, 0.9974, 0.3251], ["Y", 0.2947, 0.4958, 0.8439], ["O", 0.0832, 0.0948, 0.8758], ["O", 0.8578, 0.7825, 0.3363], ["O", 0.0232, 0.3377, 0.6535], ["Y", 0.5872, 0.4802, 0.8284], ["O", 0.595, 0.1297, 0.7312], ["O", 0.7063, 0.6754, 0.8742], ["O", 0.5851, 0.4921, 0.2902], ["O", 0.7795, 0.5318, 0.5731], ["O", 0.9933, 0.0153, 0.6629], ["O", 0.7029, 0.0606, 0.4524], ["O", 0.4711, 0.9292, 0.6131], ["O", 0.5923, 0.8008, 0.2521], ["O", 0.0797, 0.5592, 0.3445], ["Y", 0.1701, 0.9052, 0.4538], ["O", 0.4084, 0.0181, 0.8812], ["O", 0.7538, 0.3607, 0.6653], ["Y", 0.918, 0.4672, 0.4072], ["O", 0.1552, 0.9001, 0.8272], ["O", 0.1878, 0.2329, 0.6127], ["Y", 0.2895, 0.1331, 0.8401], ["O", 0.1959, 0.5975, 0.7959], ["O", 0.8516, 0.0504, 0.2971], ["H", 0.5816, 0.1821, 0.2184], ["H", 0.9312, 0.5126, 0.2286], ["H", 0.5045, 0.7392, 0.2373], ["H", 0.3552, 0.8683, 0.2478], ["H", 0.1093, 0.1522, 0.9073], ["H", 0.4173, 0.0283, 0.9197], ["H", 0.7079, 0.0259, 0.9144], ["H", 0.0573, 0.6322, 0.9196]]}, "definitions": "The barrier for holes is the channel's valence edge less the insulator's, and that for electrons is the insulator's conduction edge less the channel's. By our own rule, the glass's valence edge passes over one filled level for every 20 anions, which in oxides usually puts it 0.2 to 0.7 eV under the highest, and with nitrogen can put it further. Its conduction edge passes over up to as many empty levels that are spread over fewer than ten atoms.", "run_times": ["r²SCAN and HSE06 on the channel in our DFT code, 2 runs (3 to 12 atoms): 24 to 45 s each on 16 vCPUs (AMD EPYC, Intel Xeon).", "melt, quench and vibrations of the glass with PET-MAD, 6 runs (100 atoms): 794 to 1,457 s each on 4 vCPUs (AMD EPYC, Intel Xeon).", "r²SCAN relaxation of the glass in our DFT code, 6 runs (100 atoms): 71 to 793 s each on 16 vCPUs (AMD EPYC, Intel Xeon).", "levels of the glass in our DFT code, once with HSE06 and twice with dielectric-dependent PBE0, 6 runs (100 atoms): 268 to 374 s each on 16 vCPUs (AMD EPYC, Intel Xeon).", "melt and quench of the film with PET-MAD, 16 runs (127 atoms): 957 to 2,877 s each on 4 vCPUs (AMD EPYC, Intel Xeon).", "relaxation of the sheet on the film with PET-MAD and D3, 16 runs (163 atoms): 288 to 677 s each on 4 vCPUs (AMD EPYC).", "r²SCAN+rVV10 relaxation of the stack in our DFT code, 16 runs (163 atoms): 70 to 214 s each on 16 vCPUs (AMD EPYC, Intel Xeon)."]}